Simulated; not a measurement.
{"formula": "Lu2O2(O2)", "space_group": "C2/m", "property": "phonon spectrum", "method": {"name": "harmonic phonons by finite displacements in r²SCAN", "program": "The DFT code for the forces and phonopy 4.13 for the interpolation, with our own scripts for the force constants and sums", "known_error": "In our tests of r²SCAN on insulators without moments, the highest optical frequency at Γ, without any longitudinal shift, was typically 1.3% from the measured one (91 crystals) and the entropy at 298 K 1.2% (62), with nine in ten within about 6 and 4%, but one soft polar mode was 30% too low."}, "notes": ["The force constants are from frozen waves at 14 distinct wavevectors, on a superlattice that is at least 14 Å across.", "The LO–TO splitting is from Born charges and ε∞ found by perturbation theory with r²SCAN.", "The sums over the modes are given whether or not the crystal survives to each temperature, and leave out anharmonicity and thermal expansion.", "An instability between the calculated wavevectors could be missed, as could a weak one to a uniform strain.", "The Debye temperature is that of a Debye spectrum with the same mean frequency, and can lie far from the usual one, which rests on the sound waves.", "The dispersion's lines are in the reciprocal axes of the conventional cell, and run from Γ up to the wave that doubles the primitive cell. A point with * is interpolated, which is least sure for the lowest branches, and can make a real mode imaginary. At ζ = 0 the longitudinal modes have their shift for that direction.", "Wavevectors q are in the reciprocal axes of the conventional cell.", "The remaining notes are on the crystal's structure and ground state.", "The gap in r²SCAN is typically 20 to 30% too narrow, by our tests."], "values": {"has_imaginary_modes": false, "highest_frequency_cm-1": 914, "optical_frequencies_at_gamma_cm-1": [104, 112, 201, 263, 284, 302, 377, 385, 404, 436, 443, 474, 477, 491, 914], "frequencies_at_zone_boundary_cm-1": {"q = (0, 0, 1/2)": [67, 70, 86, 96, 124, 145, 262, 284, 376, 379, 402, 434, 445, 446, 474, 496, 545, 914], "q = (1, 0, 0)": [87, 112, 125, 144, 187, 198, 299, 335, 344, 358, 359, 389, 398, 419, 438, 546, 581, 890], "q = (1/2, 1/2, 0)": [87, 126, 128, 144, 181, 196, 271, 310, 331, 355, 375, 399, 416, 428, 481, 526, 548, 901], "q = (1, 0, 1/2)": [98, 114, 119, 121, 193, 211, 287, 321, 332, 355, 372, 389, 412, 419, 439, 552, 578, 889], "q = (1/2, 1/2, 1/2)": [100, 106, 121, 128, 186, 215, 265, 302, 328, 375, 383, 389, 404, 419, 480, 529, 554, 901]}, "dispersion_cm-1": {"(ζ, 0, 0)": {"ζ = 0": [0, 0, 0, 104, 112, 201, 284, 300, 317, 377, 385, 404, 443, 474, 475, 491, 583, 914], "ζ = 1/4*": [35, 41, 67, 107, 126, 196, 291, 301, 324, 379, 387, 395, 429, 444, 466, 527, 581, 910], "ζ = 1/2": [63, 75, 114, 124, 156, 185, 303, 307, 338, 377, 379, 383, 399, 442, 447, 547, 579, 902], "ζ = 3/4*": [80, 100, 122, 148, 180, 186, 301, 323, 349, 357, 367, 388, 399, 426, 439, 548, 580, 893], "ζ = 1": [87, 112, 125, 144, 187, 198, 299, 335, 344, 358, 359, 389, 398, 419, 438, 546, 581, 890]}, "(0, ζ, 0)": {"ζ = 0": [0, 0, 0, 104, 112, 201, 263, 302, 342, 377, 385, 436, 443, 474, 477, 491, 552, 914], "ζ = 1/4*": [60, 69, 110, 121, 145, 184, 272, 308, 321, 371, 392, 395, 430, 457, 491, 516, 542, 910], "ζ = 1/2": [107, 118, 131, 158, 178, 179, 298, 299, 305, 369, 386, 399, 414, 421, 494, 528, 535, 901], "ζ = 3/4*": [117, 122, 139, 163, 176, 182, 305, 307, 317, 374, 380, 380, 403, 419, 467, 545, 557, 893], "ζ = 1": [87, 112, 125, 144, 187, 198, 299, 335, 344, 358, 359, 389, 398, 419, 438, 546, 581, 890]}, "(0, 0, ζ)": {"ζ = 0": [0, 0, 0, 104, 112, 201, 263, 284, 377, 385, 404, 430, 443, 447, 474, 491, 546, 914], "ζ = 1/8*": [22, 23, 35, 102, 111, 196, 263, 284, 377, 384, 404, 431, 443, 446, 474, 492, 546, 914], "ζ = 1/4*": [42, 45, 69, 98, 107, 182, 263, 284, 376, 382, 403, 433, 444, 446, 474, 493, 546, 914], "ζ = 3/8*": [59, 62, 91, 98, 105, 162, 262, 284, 376, 380, 402, 434, 445, 446, 474, 495, 545, 914], "ζ = 1/2": [67, 70, 86, 96, 124, 145, 262, 284, 376, 379, 402, 434, 445, 446, 474, 496, 545, 914]}}, "density_of_states": {"bin_width_cm-1": 50, "percent_of_modes": [1, 7, 15, 10, 1, 6, 11, 16, 11, 6, 7, 4, 0, 0, 0, 0, 0, 2, 3]}, "mean_frequency_cm-1": 342, "mean_frequency_by_element_cm-1": {"Lu": 145, "O": 441}, "debye_temperature_of_the_mean_frequency_K": 656, "widest_gap_cm-1": 306, "branch_groups": [{"branches": 6, "range_cm-1": [0, 215], "kinetic_energy_percent": {"Lu": 95}}, {"branches": 11, "range_cm-1": [262, 583], "kinetic_energy_percent": {"O": 97}}, {"branches": 1, "range_cm-1": [889, 914], "kinetic_energy_percent": {"O": 100}}], "zero_point_energy_meV_per_atom": 63.6, "vibrational_free_energy_meV_per_atom": {"50 K": 63, "100 K": 62, "200 K": 52, "298 K": 35, "600 K": -55, "1000 K": -229}, "vibrational_entropy_J_per_K_mol_atoms": {"50 K": 1.4, "100 K": 5.1, "200 K": 13.3, "298 K": 20.4, "600 K": 35.5, "1000 K": 47.7}, "isochoric_heat_capacity_J_per_K_mol_atoms": {"50 K": 3.2, "100 K": 8.1, "200 K": 15.7, "298 K": 19.5, "600 K": 23.2, "1000 K": 24.3}, "isochoric_specific_heat_at_298_K_J_per_g_K": 0.283, "mean_on_site_force_constant_N_per_m": {"Lu": 266, "O": 209}, "rms_displacement_along_one_axis_at_298_K_Å": {"Lu": 0.059, "O": 0.072}, "rms_displacement_along_one_axis_at_0_K_Å": {"Lu": 0.028, "O": 0.053}, "rms_displacement_by_axis_at_298_K_Å": {"Lu": {"a": 0.059, "b": 0.059, "c": 0.059}, "O": {"a": 0.067, "b": 0.075, "c": 0.072}}}, "structure": {"cell": {"a": 6.762, "b": 3.577, "c": 6.035, "beta": 95.77}, "sites": [["Lu", "4i", 0.1795, 0, 0.2278], ["O", "4i", 0.1454, 0, 0.8535], ["O", "4i", 0.4042, 0, 0.5478]], "relaxed_in": "r²SCAN", "starting_structure": "a calculated one from the Alexandria database"}, "ground_state": {"method": "r²SCAN", "program": "dft", "energy_above_hull_meV_per_atom": 25, "magnetic_order": "none"}, "notes_on_the_results": {"notes": ["The optical frequencies at Γ are without the shift of the longitudinal modes, which takes none above the highest.", "The zone's boundary is listed only where a wave doubles the cell. The softest mode there has 92% of its kinetic energy on Lu, and moves the atoms mostly along b. Lu moves furthest."]}, "run_times": {"this_property": ["r²SCAN single point, 107 runs: from 9 s (6 atoms, 128 k-points) to 66 s (24 atoms, 32 k-points) on 4 vCPUs (AMD EPYC), summing to 55 min.", "r²SCAN DFPT permittivity and Born charges with their ground state (6 atoms, 128 k-points, further k-points of its own for the field's response): 15 s on 4 vCPUs (AMD EPYC).", "phonopy, phonon spectrum and thermal properties from given force constants (6 atoms): 3 s on 4 vCPUs (AMD EPYC).", "phonopy, phonon density of states from given force constants (6 atoms): 2 s on 4 vCPUs (AMD EPYC).", "phonopy, phonon dispersion from given force constants (6 atoms): 2 s on 4 vCPUs (AMD EPYC).", "Together these used 3.7 vCPU-hours."]}}